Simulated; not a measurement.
{"formula": "Na3Tl3PuBr8", "space_group": "R-3m", "property": "a calculation that gave no result", "of": {"calculation": "an absorption spectrum", "settings": {"gap": "HSE06", "wavelength": 589, "thickness": 500}}, "method": {"name": "an absorption spectrum, for the crystal as relaxed in r²SCAN+rVV10", "program": "dft"}, "notes": ["The remaining notes are on the crystal's structure and ground state.", "A partly filled 5f shell has several states in r²SCAN, and a calculation can end in one that is up to 0.1 eV per atom above the lowest, with another gap and another ranking of the magnetic orders. In our tests, r²SCAN's volumes for metals with moments on plutonium ran from 6% too small to 10% too large.", "The ground state's moments on plutonium are the spins alone, without the orbital moments that spin–orbit coupling brings. The real moments on plutonium, and their order, may be quite different, and in many such metals they vanish.", "The ground state leaves out spin–orbit coupling, which may narrow or close its gap.", "r²SCAN+rVV10 can choose the wrong magnetic order, or give one to a crystal that really has none."], "caution": "The crystal's structure or ground state is in some doubt; see the notes after the results.", "structure": {"cell": {"a": 8.535, "c": 23.18}, "sites": [["Na", "9d", 0.5, 0, 0.5], ["Tl", "9e", 0.5, 0, 0], ["Pu", "3b", 0, 0, 0.5], ["Br", "6c", 0, 0, 0.2362], ["Br", "18h", 0.1685, 0.8315, 0.5714]], "relaxed_in": "r²SCAN+rVV10", "starting_structure": "a calculated one from the Alexandria database"}, "ground_state": {"method": "r²SCAN+rVV10", "program": "dft", "energy_above_hull_meV_per_atom": 87, "magnetic_order": "antiferromagnetic", "kind_of_order_is_decided_in_this_method": false}, "notes_on_the_results": {"notes": ["It was stopped before it finished.", "The remaining notes are on the crystal's structure and ground state.", "The magnetic order is undecided, since the lowest states are too close to rank with confidence.", "In r²SCAN+rVV10, a gap as narrow as this crystal's is often half the real one, or less."]}, "run_times": {"this_calculation": ["r²SCAN+rVV10 single point with independent-particle optics, unfinished (30 atoms, 108 k-points, 192 empty bands, spin-polarised): 5.0 h on 16 vCPUs (Intel Xeon)."]}}